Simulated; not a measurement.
{"formula": "Ti2MoRh", "space_group": "P4/mmm", "property": "optical response and colour of a metal", "method": {"name": "r²SCAN", "program": "our DFT code", "known_error": "In our tests on 21 metals, its reflectance near 633 nm missed the measured one by 4 percentage points in the median, but by 19 to 28 in copper, TiN and AuAl₂, and in an earlier test by 38 in VN."}, "notes": ["The spectrum is that of independent particles, without local fields or spin–orbit coupling. The free electrons' damping isn't calculated, but taken as 0.1 eV. The transitions between bands are smeared by 0.1 eV, and their lifetimes, which would smooth peaks and dips, are left out.", "A reflectance is a flat surface's at normal incidence, and the colour is that of its mirror reflection in daylight. They and ε are means over polarisations. The film is free-standing and has that mean ε, and the sunlight is AM1.5G. The sphere is far smaller than the wavelength, and a value for a range is a mean over photon energy. The dip is the lowest clear local minimum from 390 to 750 nm, and its place is only rough.", "The lowest plasmon is taken as the first energy at which ε₁ rises through zero with an ε₂ under 2, or under 5 if that zero is sharp. The strongest peak of energy loss can lie far higher. Over 8 eV ε₁ often grazes zero, so the plasmon can be many eV wide, and another zero could have counted. Its energy hasn't been tested against measurement."], "structure": {"cell": {"a": 4.416, "c": 3.086}, "sites": [["Ti", "2e", 0, 0.5, 0.5], ["Mo", "1a", 0, 0, 0], ["Rh", "1c", 0.5, 0.5, 0]], "relaxed_in": "r²SCAN", "starting_structure": "a calculated one from the Open Quantum Materials Database"}, "values": {"unscreened_plasma_energy_of_free_electrons_eV": 5.21, "least_unscreened_plasma_energy_over_polarisations_eV": 4.81, "polarisation_of_plasmon_and_onset": "along c", "lowest_plasmon_eV": 11.01, "interband_onset_eV": null, "reflectance_percent": {"450 nm": 61, "550 nm": 62, "633 nm": 65, "650 nm": 65}, "permittivity_at_633_nm": {"ε1": -3.3, "ε2": 39}, "dip_in_reflectance": {"wavelength_nm": 740, "reflectance_percent": 58}, "interband_ε2": {"0.5 eV": 73, "0.75 eV": 48, "1 eV": 43, "1.25 eV": 41, "1.5 eV": 33, "2 eV": 36, "3 eV": 19, "5 eV": 11}, "plasmonic_quality_−ε1/ε2_at_633_nm": 0.09, "colour_CIELAB": {"L*": 83, "a*": 1, "b*": 2, "C*": 2}, "sunlight_absorbed_by_an_opaque_piece_percent": 36, "daylight_through_a_10_nm_film_percent": 13, "width_of_hyperbolic_range_eV": 0.0, "absorption_of_a_small_sphere_in_water_um2_per_um3": {"400 to 700 nm": 10, "700 to 1350 nm": 3.7}, "mean_interband_ε2_from_800_to_2500_nm": 45}, "ground_state": {"method": "r²SCAN", "program": "our DFT code", "energy_above_hull_meV_per_atom": 16, "magnetic_order": "none"}, "notes_on_the_results": {"notes": ["The free electrons' plasma energy is 5.21 eV (4.8 across c and 5.9 along c). The plasmon is given for light polarised along c, where the crystal conducts best. That polarisation's ε₁ first rises through zero at 1.69 eV, but with an ε₂ of 31 that is too damped to count as a plasmon. The lowest zero that is sharp, or has little loss, is the plasmon at 11.01 eV.", "For light polarised along c, the ε₂ of the transitions between bands is already over 1 at 0.3 eV, the lowest energy that is looked at, so no onset is given. A clear window, in which it stays under 1 just above the plasmon, is looked for only where the plasmon lies under 5 eV.", "The absorption of a small sphere of it in water has no strong, clear peak between 0.5 and 5 eV, but rises to 41 μm² per μm³ by 5 eV. The sphere's plasmon needs ε₁ near −3.5 and a small ε₂.", "From 0.99 eV to 1.68 eV, ε₁ is negative for one polarisation and positive for another, and that is the widest of several such stretches. But to count as hyperbolic it has to be larger in size than ε₂ in both, and no such range is 0.05 eV wide. Within that stretch it comes nearest at 1.22 eV, where ε is 8.8 + 38i across c and −15 + 52i along c.", "The remaining notes are on the crystal's structure and ground state.", "An estimate puts this formula's other structure higher. It rests on a stored DFT result in VASP's r²SCAN, shifted by a fit to the scale of our DFT code's r²SCAN. Only the shift depends on a structure that a learned potential relaxed."]}, "run_times": {"this_property": ["Our DFT code, r²SCAN single point with independent-particle optics (4 atoms, 980 k-points, 40 empty bands, k·p interpolation between the k-points): 8.6 min on 4 vCPUs (AMD EPYC)."]}}